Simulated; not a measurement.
{"formula": "SiO2", "space_group": "I-42d", "property": "elastic stiffness", "method": {"name": "r²SCAN, from the stresses under strains of about 1% with the atoms relaxed, at 0 K", "program": "dft", "known_error": "In our tests of r²SCAN on semiconductors and insulators without moments, the bulk modulus was typically 6% from the measured one (167 crystals), and the shear modulus 4%, mostly too high (57)."}, "notes": ["The constants are the independent ones, in Voigt's notation, with x along a and y in the plane of a and b.", "The first three moduli are a polycrystal's, as Hill's means of Reuss's and Voigt's bounds, and they give the sound speeds and the Debye temperature. The hydrostatic bulk modulus is a single crystal's, in the limit of zero pressure. The minimum conductivity is Cahill's estimate of what vibrations alone would carry in the same solid fully disordered, at high temperature, and isn't the crystal's.", "An elastically stable crystal can still have unstable vibrations.", "The remaining notes are on the crystal's structure and ground state.", "A real form can lie above another if it is made at high pressure or temperature. DFT can also misrank two forms, as r²SCAN puts rutile above anatase, and hcp Co above bcc.", "The gap in r²SCAN is typically 20 to 30% too narrow, by our tests."], "caution": "The crystal's structure or ground state is in some doubt; see the notes after the results.", "structure": {"cell": {"a": 4.949, "c": 7.313}, "sites": [["Si", "4a", 0, 0, 0], ["O", "8d", 0.0977, 0.25, 0.125]], "relaxed_in": "r²SCAN", "starting_structure": "a calculated one from the Materials Project"}, "values": {"bulk_modulus_GPa": 25.6, "shear_modulus_GPa": 32.0, "young_modulus_GPa": 67.8, "poisson_ratio": 0.06, "elastically_stable": true, "elastic_constants_GPa": {"C11": 89.9, "C12": -42.2, "C13": 16.3, "C33": 91.8, "C44": 24.3, "C66": 32.4}, "density_g_per_cm3": 2.23, "hydrostatic_bulk_modulus_GPa": 23.2, "bulk_modulus_bounds_GPa": [23.2, 28.0], "shear_modulus_bounds_GPa": [29.1, 34.9], "universal_anisotropy_index": 1.2, "bulk_over_shear_modulus": 0.8, "young_moduli_along_x_y_z_GPa": [63.6, 63.6, 80.7], "linear_compressibilities_along_x_y_z_per_TPa": [19.6, 19.6, 3.92], "longitudinal_sound_speed_km_per_s": 5.54, "transverse_sound_speed_km_per_s": 3.79, "mean_sound_speed_km_per_s": 4.13, "debye_temperature_K": 499, "minimum_lattice_thermal_conductivity_W_per_m_K": 1.2}, "measured": ["Measured on SiO2 (α-quartz, P3121): Debye temperature 570 K (298 K, from elastic constants).", "Measured on SiO2 (amorphous): Debye temperature 495 K (from elastic constants, low-temperature limit).", "Measured on SiO2 (amorphous, vitreous): Poisson's ratio 0.17 (298 K).", "Measured on SiO2 (amorphous): Poisson's ratio 0.17.", "Measured on SiO2 (amorphous, fused silica): Young's modulus 72 GPa (298 K).", "Measured on SiO2 (amorphous, silica glass): Young's modulus 69 GPa (fibre).", "Measured on SiO2 (amorphous, fused silica): bulk modulus 36.6 GPa.", "Measured on SiO2 (amorphous, fused silica): bulk modulus 37 GPa (approximate value).", "Measured on SiO2 (amorphous, fused quartz): density 2200 kg/m³ (298 K).", "Measured on SiO2 (amorphous, fused silica): density 2.21 g/cm³ (298 K).", "Measured on SiO2 (γ-tridymite (orthorhombic)): density 2.26 g/cm³ (293 K).", "Measured on SiO2 (amorphous, fused quartz): longitudinal speed of sound 5970 m/s (ultrasound).", "Measured on SiO2 (amorphous): longitudinal speed of sound 5.95 km/s (isotropic glass).", "Measured on SiO2 (α-quartz, P3121): longitudinal speed of sound 6.05 km/s (298 K).", "Measured on SiO2 (C2/c): mean speed of sound 5.042 km/s (measured elastic constants).", "Measured on SiO2 (amorphous, fused silica): shear modulus 31.2 GPa (listed as c44 of the isotropic solid).", "Measured on SiO2 (quartz, P3121): shear modulus 29.47 GPa (single crystal, effective shear modulus of the quartz crystal microbalance plate, not an isotropic average).", "Measured on SiO2 (amorphous): shear modulus 30 GPa (288 K, fibre).", "Measured on SiO2 (amorphous): transverse speed of sound 3.75 km/s (approximate).", "Measured on SiO2 (amorphous): transverse speed of sound 3764 m/s, or 3.764 km/s (293 K, fused silica).", "Measured on SiO2 (amorphous): transverse speed of sound 3765 m/s (293 K, fused quartz)."], "ground_state": {"method": "r²SCAN", "program": "dft", "energy_above_hull_meV_per_atom": 6, "magnetic_order": "none"}, "notes_on_the_results": {"notes": ["The remaining notes are on the crystal's structure and ground state.", "The crystal lies 6 meV per atom above another structure of this formula, a measured one (COD 9005017) in space group P3_221."]}, "run_times": {"this_property": ["r²SCAN relaxation in a fixed cell for the elastic constants, 5 runs (6 atoms, 200 k-points): from 3 s (1 step) to 17 s (5 steps) on 4 vCPUs (AMD EPYC), summing to 57 s."]}}